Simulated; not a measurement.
{"formula": "HoCu4Al8", "space_group": "I4/mmm", "property": "optical response and colour of a metal", "method": {"name": "r²SCAN", "program": "our DFT code", "known_error": "In our tests on 21 metals, its reflectance near 633 nm missed the measured one by 4 percentage points in the median, but by 19 to 28 in copper, TiN and AuAl₂, and in an earlier test by 38 in VN."}, "notes": ["The spectrum is that of independent particles, without local fields or spin–orbit coupling. The free electrons' damping isn't calculated, but taken as 0.1 eV. The transitions between bands are smeared by 0.1 eV, and their lifetimes, which would smooth peaks and dips, are left out.", "A reflectance is a flat surface's at normal incidence, and the colour is that of its mirror reflection in daylight. They and ε are means over polarisations. The film is free-standing and has that mean ε, and the sunlight is AM1.5G. The sphere is far smaller than the wavelength, and a value for a range is a mean over photon energy. The dip is the lowest clear local minimum from 390 to 750 nm, and its place is only rough.", "r²SCAN puts the filled d bands of Cu too high, so any transitions from them begin too low, in a true metal by some tenths of an eV. The 4f electrons of Ho are held in the core, so every transition from or to them is missing.", "The lowest plasmon is taken as the first energy at which ε₁ rises through zero with an ε₂ under 2, or under 5 if that zero is sharp. The strongest peak of energy loss can lie far higher. Over 8 eV ε₁ often grazes zero, so the plasmon can be many eV wide, and another zero could have counted. Its energy hasn't been tested against measurement.", "The remaining notes are on the crystal's structure and ground state.", "Ho is calculated as trivalent, with its 4f electrons held in the core, so their moment and levels are left out. Its PAW file is pslibrary's, regenerated with an added f projector that was set by agreement with VASP."], "structure": {"cell": {"a": 8.729, "c": 5.083}, "sites": [["Ho", "2a", 0, 0, 0], ["Cu", "8f", 0.25, 0.25, 0.25], ["Al", "8i", 0.3481, 0, 0], ["Al", "8j", 0.2812, 0.5, 0]], "relaxed_in": "r²SCAN", "starting_structure": "a calculated one from the Materials Project"}, "values": {"unscreened_plasma_energy_of_free_electrons_eV": 4.49, "least_unscreened_plasma_energy_over_polarisations_eV": 4.42, "polarisation_of_plasmon_and_onset": "none, as they are those of the mean ε", "lowest_plasmon_eV": 16.37, "interband_onset_eV": null, "reflectance_percent": {"450 nm": 67, "550 nm": 65, "633 nm": 63, "650 nm": 63}, "permittivity_at_633_nm": {"ε1": -3.3, "ε2": 34}, "dip_in_reflectance": {"wavelength_nm": 650, "reflectance_percent": 63}, "interband_ε2": {"0.5 eV": 78, "0.75 eV": 77, "1 eV": 53, "1.25 eV": 50, "1.5 eV": 40, "2 eV": 33, "3 eV": 22, "5 eV": 6.4}, "plasmonic_quality_−ε1/ε2_at_633_nm": 0.1, "colour_CIELAB": {"L*": 84, "a*": 0, "b*": -1, "C*": 1}, "sunlight_absorbed_by_an_opaque_piece_percent": 32, "daylight_through_a_10_nm_film_percent": 12, "width_of_hyperbolic_range_eV": 0.0, "absorption_of_a_small_sphere_in_water_um2_per_um3": {"400 to 700 nm": 8.9, "700 to 1350 nm": 3.3}, "mean_interband_ε2_from_800_to_2500_nm": 59}, "ground_state": {"method": "r²SCAN", "program": "our DFT code", "energy_above_hull_meV_per_atom": 0, "magnetic_order_without_4f_moments": "none"}, "notes_on_the_results": {"notes": ["The free electrons' plasma energy is 4.49 eV (4.4 across c and 4.6 along c). With the transitions between bands, the lowest plasmon lies at 16.37 eV, where the mean ε₁ rises through zero and ε₂, with the free electrons' part, is 0.37.", "The mean ε₂ of the transitions between bands is already over 1 at 0.3 eV, the lowest energy that is looked at, so no onset is given. A clear window, in which it stays under 1 just above the plasmon, is looked for only where the plasmon lies under 5 eV.", "At 633 nm, depending on the polarisation, it reflects 62% across c and 67% along c, a contrast of 5 points.", "The absorption of a small sphere of it in water has no strong, clear peak between 0.5 and 5 eV, but rises to 70 μm² per μm³ by 5 eV. The sphere's plasmon needs ε₁ near −3.5 and a small ε₂.", "From 0.55 eV to 0.66 eV, ε₁ is negative for one polarisation and positive for another. But to count as hyperbolic it has to be larger in size than ε₂ in both, and no such range is 0.05 eV wide. Within that stretch it comes nearest at 0.60 eV, where ε is −15 + 85i across c and 6.3 + 98i along c."]}, "run_times": {"this_property": ["Our DFT code, r²SCAN single point with independent-particle optics (13 atoms, 320 k-points, 65 empty bands): 19 min on 4 vCPUs (AMD EPYC)."]}}